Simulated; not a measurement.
{"formula": "Cs2NaMnF6", "space_group": "I4/mmm", "property": "band gap", "method": {"name": "HSE06, without phonons or spin–orbit coupling", "program": "dft", "known_error": "In our tests on 44 magnetic insulators of 3d metals, HSE06 missed the measured gap, mostly an edge of absorption, by 0.7 eV on average, and was usually too wide."}, "notes": ["The least direct gap is taken within one spin.", "Excitations within a partly filled d shell can absorb light far below this gap.", "Coordinates of k are in the reciprocal axes of the conventional cell.", "The remaining notes are on the crystal's structure and ground state.", "r²SCAN+U can choose the wrong magnetic order, or give one to a crystal that really has none.", "With a U, an order of the d orbitals can distort a crystal far more than it really does."], "caution": "The crystal's structure or ground state is in some doubt; see the notes after the results.", "values": {"band_gap_eV": 3.56, "gap_type": "indirect", "valence_top_at": "Γ", "conduction_bottom_at": "zone-boundary point k = (0.5, 0.5, 0.5)", "least_direct_gap_eV": 3.62, "least_direct_gap_at": "zone-boundary point k = (0.5, 0.5, 0.5)", "sizes_of_the_largest_moments_within_atomic_spheres_μB": {"Mn": 3.32}}, "structure": {"cell": {"a": 6.114, "c": 8.894}, "sites": [["Cs", "4d", 0, 0.5, 0.25], ["Na", "2a", 0, 0, 0], ["Mn", "2b", 0, 0, 0.5], ["F", "4e", 0, 0, 0.26], ["F", "8h", 0.2824, 0.2824, 0]], "relaxed_in": "r²SCAN+U (U = 1.7 eV on Mn)", "starting_structure": "a calculated one from the Materials Project"}, "ground_state": {"method": "r²SCAN+U", "program": "dft", "energy_above_hull_meV_per_atom": 0, "band_gap_eV": 1.74, "magnetic_order": "ferromagnetic", "kind_of_order_is_decided_in_this_method": false}, "notes_on_the_results": {"notes": ["Both edges belong to the majority spin.", "The remaining notes are on the crystal's structure and ground state.", "The crystal's relaxation began in space group Fm-3m with 10 atoms in the primitive cell, and didn't keep that symmetry.", "The magnetic order is undecided, since the lowest states are too close to rank with confidence.", "The gap depends on the order: in r²SCAN+U and on the same k-points, another state, with opposed spins and no net moment, has a gap that is 0.15 eV wider."]}, "run_times": {"this_property": ["HSE06 single point with band energies (10 atoms, 75 k-points, bands at 4 k-points, spin-polarised): 26 s on 16 vCPUs (AMD EPYC)."]}}